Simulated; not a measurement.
{"formula": "RbAgThS3", "space_group": "Cmcm", "property": "orbital make-up of the electronic states", "method": {"name": "r²SCAN+rVV10, with Löwdin's projections of the states", "program": "our DFT code", "known_error": "In our tests on 61 crystals, our DFT code and VASP agreed within 0.05 eV on a centre and 1 point on a share nine times in ten, but another choice of orbitals often changes a share by 10 to 60% of itself, and typically moves a centre by 0.1 eV, or by 0.3 for an early metal's d and 0.7 for a metal's p."}, "notes": ["Our DFT code projects the states on free atoms' orbitals, made orthogonal by Löwdin's method, and our own script averages over energy, so counts and shares are approximate.", "A shell's centre is the mean energy of the middle 80% of its filled states, over all its element's atoms, and its marks are the means around their 10% and 90% points. Its count includes its share of the bonds, so a formally empty shell has one too.", "Energies are from the valence-band top, and states are counted down to −12 eV, or −17 for Rb 4p, Th 6d and S 3p. A shell may have gaps between its marks, so its centre is a mean and needn't be a level. Weight in a distant band can pull a mark far out, and the centre too.", "The shares of the highest filled and the lowest empty state are means over any states that are degenerate with them. Those within 0.3 eV can differ, since a flatter band nearby can outweigh that state.", "In reality the 5f states of Th are much changed by spin–orbit coupling and by correlation, which are left out, so their figures are only a rough guide.", "The rest of the states lies in shells that aren't named, such as most elements' outer s, or in no orbital, as between the atoms. Most metals' empty p shells aren't projected on, so their neighbours' counts and shares take in part of that weight.", "The d shell of Th is wide enough to take in part of the neighbours' states, so its weight in the filled states can be too high.", "The f shell of Th is empty in the free atom, so its count is mixed in from other states, and its weight in the filled states depends much on the projection.", "r²SCAN puts the empty f levels of Th too low, so their share of the lowest empty states can be too high.", "These states are calculated without spin–orbit coupling, which would split Rb 4p, Th 5f and Th 6d.", "The remaining notes are on the crystal's structure and ground state.", "r²SCAN+rVV10 puts Cu's and Ag's filled d levels too high, so such a compound's gap is typically 0.6 to 1.1 eV too narrow, and can close."], "values": {"filled_shells": {"Rb 4p": {"electrons_per_atom": 6.0, "centre_eV": -10.05, "lower_mark_eV": -10.2, "upper_mark_eV": -10.0}, "Ag 4d": {"electrons_per_atom": 9.8, "centre_eV": -3.36, "lower_mark_eV": -4.1, "upper_mark_eV": -1.0}, "Th 6d": {"electrons_per_atom": 2.3, "centre_eV": null, "lower_mark_eV": null, "upper_mark_eV": -1.1}, "Th 5f": {"electrons_per_atom": 0.7, "centre_eV": -1.09, "lower_mark_eV": -4.9, "upper_mark_eV": -0.2}, "S 3p": {"electrons_per_atom": 4.8, "centre_eV": -1.78, "lower_mark_eV": -3.9, "upper_mark_eV": -0.4}}, "shares_within_0.3_eV_of_the_valence_band_top_percent": {"S 3p": 69, "Ag 4d": 20, "Th 5f": 6, "Th 6d": 2, "the rest": 3}, "shares_within_0.3_eV_of_the_conduction_band_bottom_percent": {"Th 6d": 61, "Th 5f": 12, "S 3p": 10, "Ag 4d": 1, "the rest": 17}, "shares_of_the_highest_filled_state_percent": {"S 3p": 66, "Ag 4d": 22, "Th 5f": 10, "the rest": 2}, "shares_of_the_lowest_empty_state_percent": {"Th 6d": 65, "S 3p": 9, "Ag 4d": 1, "the rest": 24}}, "structure": {"cell": {"a": 4.197, "b": 14.301, "c": 10.709}, "sites": [["Rb", "4c", 0, 0.2583, 0.25], ["Ag", "4c", 0, 0.5424, 0.25], ["Th", "4a", 0, 0, 0], ["S", "4c", 0, 0.9378, 0.25], ["S", "8f", 0, 0.3737, 0.5452]], "relaxed_in": "r²SCAN+rVV10", "starting_structure": "a calculated one from the Open Quantum Materials Database"}, "ground_state": {"method": "r²SCAN+rVV10", "program": "our DFT code", "energy_above_hull_meV_per_atom": 0, "magnetic_order": "none"}, "notes_on_the_results": {"notes": ["Part of Th 6d lies far down, among the s bands, which pull its lower mark down to −11.6 eV, and can pull its centre too, which comes out at −3.45 eV, so neither is given as a value.", "The highest energy at which Rb 4p holds most of the states is −9.85 eV, and the next band begins 5.45 eV above that."]}, "run_times": {"this_property": ["Our DFT code, r²SCAN+rVV10 single point with density of states (12 atoms, 108 k-points, 1,176-point k-mesh for the density of states): 79 s on 16 vCPUs (Intel Xeon)."]}}